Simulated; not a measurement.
{"formula": "FeRh6Zn5", "space_group": "Immm", "property": "Bader charges", "method": {"name": "r²SCAN, with Bader's analysis of the density", "program": "our DFT code", "known_error": "In our tests on over 100 crystals, our DFT code's and VASP's mean charges of an element differed by 0.01 e in the median, and by about 0.3 e at most, in perchlorates, where our DFT code's match a calculation with all the electrons."}, "notes": ["A Bader charge is not an oxidation state: in a salt it's usually smaller, and in an alloy it also counts how the atoms share the space.", "Our own script averages the atoms' charges, and gives any maximum of the density on a bond between two like atoms of a non-metal or metalloid to those atoms.", "Electrons between the atoms, as in an electride, count as an atom's unless the density has a maximum there.", "The remaining notes are on the crystal's structure and ground state.", "r²SCAN puts the magnetic metals Cr, Fe and Co too low in energy beside many of their compounds, so one that has been made can seem unstable, most of all where that element is among its competing phases.", "r²SCAN can give a metal moments that are too large, or that the real one lacks, and can choose the wrong order."], "structure": {"cell": {"a": 4.22, "b": 5.959, "c": 12.671}, "sites": [["Fe", "2a", 0, 0, 0], ["Rh", "4h", 0, 0.2512, 0.5], ["Rh", "8l", 0, 0.2493, 0.1653], ["Zn", "2d", 0.5, 0, 0.5], ["Zn", "4i", 0, 0, 0.3325], ["Zn", "4j", 0.5, 0, 0.1665]], "relaxed_in": "r²SCAN", "starting_structure": "a calculated one from the Alexandria database"}, "values": {"mean_charges_e": {"Fe": 0.77, "Rh": -0.5, "Zn": 0.45}, "mean_basin_volumes_Å3": {"Fe": 10.0, "Rh": 16.2, "Zn": 10.4}}, "ground_state": {"method": "r²SCAN", "program": "our DFT code", "energy_above_hull_meV_per_atom": 4, "magnetic_order": "antiferromagnetic"}, "run_times": {"this_property": ["Our DFT code, r²SCAN single point with Bader charges (24 atoms, 288 k-points, spin-polarised): 88 s on 16 vCPUs (AMD EPYC)."]}}